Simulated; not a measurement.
{"formula": "BaLaCuO2(BO3)", "space_group": "P4bm", "property": "orbital make-up of the electronic states", "method": {"name": "r²SCAN, with Löwdin's projections of the states", "program": "our DFT code", "known_error": "In our tests on 61 crystals, our DFT code and VASP agreed within 0.05 eV on a centre and 1 point on a share nine times in ten, but another choice of orbitals often changes a share by 10 to 60% of itself, and typically moves a centre by 0.1 eV, or by 0.3 for an early metal's d and 0.7 for a metal's p."}, "notes": ["Our DFT code projects the states on free atoms' orbitals, made orthogonal by Löwdin's method, and our own script averages over energy, so counts and shares are approximate.", "A shell's centre is the mean energy of the middle 80% of its filled states, over all its element's atoms, and its marks are the means around their 10% and 90% points. Its count includes its share of the bonds, so a formally empty shell has one too.", "What a shell has below the lowest energy that is counted, as in the 2s bands of N, O and F, is left out, so its count can be short.", "Energies are from the valence-band top, and states are counted down to −12 eV, or −17 for Ba 5p. A shell may have gaps between its marks, so its centre is a mean and needn't be a level. Weight in a distant band can pull a mark far out, and the centre too.", "The shares of the highest filled and the lowest empty state are means over any states that are degenerate with them. Those within 0.3 eV can differ, since a flatter band nearby can outweigh that state.", "The rest of the states lies in shells that aren't named, such as most elements' outer s, or in no orbital, as between the atoms. Most metals' empty p shells aren't projected on, so their neighbours' counts and shares take in part of that weight.", "The empty d shell of Ba is projected on for the shares, and not for the counts.", "The d shells of Ba and La are wide enough to take in part of the neighbours' states, so their weight in the filled states can be too high.", "The f shell of La is empty in the free atom, so its count is mixed in from other states, and its weight in the filled states depends much on the projection.", "These states are calculated without spin–orbit coupling, which would split Ba 5p.", "The remaining notes are on the crystal's structure and ground state.", "r²SCAN can choose the wrong magnetic order, or give one to a crystal that really has none."], "caution": "The crystal's structure or ground state is in some doubt; see the notes after the results.", "values": {"filled_shells": {"Ba 5p": {"electrons_per_atom": 5.9, "centre_eV": -11.62, "lower_mark_eV": -11.9, "upper_mark_eV": -10.6}, "La 5d": {"electrons_per_atom": 1.2, "centre_eV": -3.57, "lower_mark_eV": -6.0, "upper_mark_eV": -1.5}, "La 4f": {"electrons_per_atom": 0.2, "centre_eV": -2.45, "lower_mark_eV": -5.1, "upper_mark_eV": -1.1}, "Cu 3d": {"electrons_per_atom": 9.3, "centre_eV": -2.38, "lower_mark_eV": -4.6, "upper_mark_eV": -0.9}, "B 2p": {"electrons_per_atom": 1.0, "centre_eV": -4.99, "lower_mark_eV": -6.0, "upper_mark_eV": -3.9}, "O 2p": {"electrons_per_atom": 5.0, "centre_eV": -3.09, "lower_mark_eV": -5.8, "upper_mark_eV": -1.1}}, "shares_within_0.3_eV_of_the_valence_band_top_percent": {"O 2p": 56, "Cu 3d": 37, "La 5d": 1, "La 4f": 1, "the rest": 5}, "shares_within_0.3_eV_of_the_conduction_band_bottom_percent": {"Cu 3d": 65, "O 2p": 20, "La 4f": 1, "La 5d": 1, "the rest": 14}, "shares_of_the_highest_filled_state_percent": {"O 2p": 60, "Cu 3d": 35, "La 4f": 1, "La 5d": 1, "the rest": 4}, "shares_of_the_lowest_empty_state_percent": {"Cu 3d": 68, "O 2p": 15, "La 4f": 1, "La 5d": 1, "the rest": 16}}, "structure": {"cell": {"a": 5.564, "c": 7.543}, "sites": [["Ba", "2a", 0, 0, 0], ["La", "2a", 0, 0, 0.495], ["Cu", "2b", 0.5, 0, 0.2656], ["B", "2b", 0.5, 0, 0.7664], ["O", "2b", 0.5, 0, 0.9501], ["O", "4c", 0.1541, 0.6541, 0.6789], ["O", "4c", 0.2518, 0.7518, 0.2838]], "relaxed_in": "r²SCAN", "starting_structure": "a measured one from the Crystallography Open Database"}, "ground_state": {"method": "r²SCAN", "program": "our DFT code", "energy_above_hull_meV_per_atom": 0, "magnetic_order": "antiferromagnetic"}, "notes_on_the_results": {"notes": ["The highest energy at which Ba 5p holds most of the states is −11.25 eV, and the next band begins 4.10 eV above that.", "The remaining notes are on the crystal's structure and ground state.", "Without a U, the gap in r²SCAN of a compound with moments on an open d shell can be several times too narrow."]}, "run_times": {"this_property": ["Our DFT code, r²SCAN single point with density of states, 2 runs (18 atoms, 144 k-points, 800-point k-mesh for the density of states, spin-polarised): 2.4 min each on 16 vCPUs (Intel Xeon).", "Of these, the runs added for the analysis of the shells used 39 vCPU-minutes.", "Of these, the runs added for the analysis of the band edges used 38 vCPU-minutes."]}}